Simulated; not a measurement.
{"series": "Crystals of M(C13H19)(CO)2 (C13H19 is C=CCCc1c(C)c(C)c(C)[c-]1C)", "what_changes": "the metal M, or the crystal's form", "about": "These values are gathered from the members' own records, and the series may have further members that aren't given here. A pair of members is compared in the methods that have both. The methods disagree on it if two put it in opposite orders, each by more than any stated margin, and it's otherwise too close to tell if one is within that margin. Signs are counted likewise. A percentage is null where the mean size is within the margin. Agreement between methods doesn't show that they're right.", "quantities": [{"quantity": "the static energy of sublimation, in kJ/mol", "methods_and_checks": ["Plane-wave PAW DFT in VASP 6.6.1, at 520 eV, without spin–orbit coupling. rev-vdW-DF2 relaxed the crystal, with its cell and in its starting symmetry unless a mode at Γ proved clearly unstable, and the free molecule. r²SCAN-D4, r²SCAN+rVV10 and, in all but the dearest crystals, PBE0-D4 are single points on those structures. The compound is taken to stay this crystal and to evaporate whole: melting, other crystal forms, the loss of a ligand and decomposition weren't calculated, so a value doesn't show that it can be sublimed. In a check against measurements, rev-vdW-DF2 met our marks for enthalpies and temperatures, but missed our mark for changes between like compounds. They're mostly halides, carbonyls, cyclopentadienyls and β-diketonates, with no amide or alkoxide. Some vibrations, single points and gases' shapes were redone after its first scores. On 69 measured crystals the enthalpy's mean error was 13% in rev-vdW-DF2, 13% in r²SCAN-D4, 19% in r²SCAN+rVV10 and 11% in PBE0-D4, with biases of +8%, +3%, +17% and +3%. Part of that is the measurements', as two of one compound differ by 13% on average, in the 39 that have several. In rev-vdW-DF2 the change between 92 like pairs was off by 14 kJ/mol (81% of its mean size), with the right sign in 40 of the 53 changes of 10 kJ/mol or more. On 29, the kelvins at which a measured pressure is reached were off by 8%, 12%, 8% and 12%, in that order of methods, and the pressures by a mean 1.0, 1.6, 1.0 and 1.7 powers of ten. For the 16 metal-organics, hypothetical packings included, log10 of the calculated pressure over the measured one averaged +1.2, +1.9, +0.1 and +2.4, and 9 M(acac)3's entropies of sublimation were 12 to 20% too high, which r²SCAN+rVV10's high enthalpies offset. Hypothetical packings were off by 24% in 25 enthalpies and 15% in 6 temperatures, in rev-vdW-DF2. The worst temperature, ZrBr4's, was off by -44%."], "members": [{"member": "Mn(C13H19)(CO)2 in P2_1/c, hypothetical, packed as its analogue in COD 4062291", "rev-vdW-DF2": 110.8, "r²SCAN-D4": 98.5, "r²SCAN+rVV10": 115.0, "PBE0-D4": 91.4}, {"member": "Re(C13H19)(CO)2 in P2_1/c, COD 4062291", "rev-vdW-DF2": 120.2, "r²SCAN-D4": 109.5, "r²SCAN+rVV10": 126.7, "PBE0-D4": 105.0}], "agreement": {"margin": 2.0, "all methods": {"on_each_member's_sign": {"agree": 2, "disagree": 0}, "on_each_pair's_order": {"agree": 1, "disagree": 0}}, "r²SCAN-D4 against rev-vdW-DF2": {"on_each_member's_sign": {"agree": 2, "disagree": 0}, "on_each_pair's_order": {"agree": 1, "disagree": 0}, "mean_difference": -11.5, "mean_absolute_difference_as_percent_of_the_mean_size": 10.0, "mean_absolute_difference_in_changes_between_members_as_percent_of_their_mean_size": 17.0}, "r²SCAN+rVV10 against rev-vdW-DF2": {"on_each_member's_sign": {"agree": 2, "disagree": 0}, "on_each_pair's_order": {"agree": 1, "disagree": 0}, "mean_difference": 5.35, "mean_absolute_difference_as_percent_of_the_mean_size": 4.6, "mean_absolute_difference_in_changes_between_members_as_percent_of_their_mean_size": 24.5}, "PBE0-D4 against rev-vdW-DF2": {"on_each_member's_sign": {"agree": 2, "disagree": 0}, "on_each_pair's_order": {"agree": 1, "disagree": 0}, "mean_difference": -17.3, "mean_absolute_difference_as_percent_of_the_mean_size": 15.0, "mean_absolute_difference_in_changes_between_members_as_percent_of_their_mean_size": 44.7}}}]}